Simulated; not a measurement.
{"formula": "BaCo2(PO4)2", "space_group": "R-3", "property": "electric field gradients and quadrupole couplings", "method": {"name": "r²SCAN+U (U = 2.3 eV on Co)", "program": "dft", "known_error": "In our tests on 74 crystals, none a known magnet or with a U, 83 quadrupole couplings lay typically 10% from the measured ones, but small ones can be far off, and in four salts with nearly degenerate d orbitals Fe's Mössbauer splittings were mostly 1.6 to 3 times too large."}, "notes": ["The gradients are for atoms at rest. Vzz is the tensor's principal value of largest size. A coupling is the size of eQVzz/h, for the isotope's tabulated quadrupole moment Q (Stone, IAEA, INDC(NDS)-0833, 2021). A site's number counts its element's sites in the structure's order.", "The gradients are those of the magnetic state, whose order, uneven filling of the orbitals or slight distortion can give a site a gradient or an asymmetry that the structure's symmetry forbids. Where it makes a site's atoms differ, the largest is given. An NQR line leaves out the hyperfine field of that order, which would split it.", "The remaining notes are on the crystal's structure and ground state.", "In our tests on oxides, the gap in r²SCAN with a U missed measured ones by 0.5 eV on average, and was about as often too wide as too narrow.", "r²SCAN+U can choose the wrong magnetic order, or give one to a crystal that really has none."], "caution": "The crystal's structure or ground state is in some doubt; see the notes after the results.", "values": {"sites": {"Ba": {"Vzz_1e21_V_per_m2": 10.8, "asymmetry": 0.0, "isotope": "137Ba", "quadrupole_coupling_size_MHz": 61.5, "highest_NQR_line_MHz": 30.7}, "Co": {"Vzz_1e21_V_per_m2": 10.7, "asymmetry": 0.0, "Vzz_axis": "along c", "isotope": "59Co", "quadrupole_coupling_size_MHz": 108, "highest_NQR_line_MHz": 23.2}, "P": {"Vzz_1e21_V_per_m2": -2.69, "asymmetry": 0.0}, "O1": {"Vzz_1e21_V_per_m2": 7.53, "asymmetry": 0.0, "isotope": "17O", "quadrupole_coupling_size_MHz": 4.66, "highest_NQR_line_MHz": 1.4}, "O2": {"Vzz_1e21_V_per_m2": 9.64, "asymmetry": 0.2, "isotope": "17O", "quadrupole_coupling_size_MHz": 5.97, "highest_NQR_line_MHz": 1.78}}}, "structure": {"cell": {"a": 4.86, "c": 23.267}, "sites": [["Ba", "3a", 0, 0, 0], ["Co", "6c", 0, 0, 0.1703], ["P", "6c", 0, 0, 0.4256], ["O", "6c", 0, 0, 0.3605], ["O", "18f", 0.0116, 0.309, 0.5526]], "relaxed_in": "r²SCAN+U (U = 2.3 eV on Co)", "starting_structure": "a calculated one from the Materials Project"}, "ground_state": {"method": "r²SCAN+U", "program": "dft", "energy_above_hull_meV_per_atom": 0, "magnetic_order": "ferromagnetic", "kind_of_order_is_decided_in_this_method": false}, "notes_on_the_results": {"notes": ["By Löwdin's projections, Co's d orbitals hold 7.23 electrons, and dxy + dx²−y² − (dxz + dyz)/2 − dz² is +0.44, with z along the axis of Vzz. These counts move charge from anions to cations, so they compare only between sites with like neighbours, and to about 0.03 electron. A positive imbalance makes Vzz more positive, but uneven p orbitals, which aren't counted, often outweigh it.", "The remaining notes are on the crystal's structure and ground state.", "The crystal's relaxation began in space group P-1 with 13 atoms in the primitive cell, and ended within 0.03 Å of the higher symmetry of space group R-3.", "The magnetic order is undecided, since the lowest states are too close to rank with confidence.", "The electrons with a U may settle in several states, and this is the lowest that a search found in this cell."]}, "run_times": {"this_property": ["r²SCAN+U single point with electric field gradients (13 atoms, 256 k-points, spin-polarised): 13 s on 16 vCPUs (AMD EPYC).", "r²SCAN+U single point (13 atoms, 256 k-points, spin-polarised): 15 s on 16 vCPUs (AMD EPYC).", "Together these used 7.5 vCPU-minutes."]}}